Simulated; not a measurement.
{"formula": "Mg2Sc3VS8", "space_group": "R-3m", "property": "magnetic ordering temperature, exchange couplings and magnons", "method": {"name": "r²SCAN fit to collinear orders' energies, with a classical Monte Carlo", "program": "The DFT code and UppASD 6.0.2", "known_error": "On insulators in our tests, it came within a quarter of the measured ordering temperature for 8 of 17, and was mostly too high."}, "notes": ["Those differ slightly, which adds to the error of any difference between the runs, and can by itself fail a check.", "These values belong to the calculated collinear order, which may well not be the real one, and another order would have others.", "The couplings are from the energies of collinear orders, with the relaxed crystal held. 6 runs were made, in cells of up to 28 atoms. The k-meshes have 32 to 36 points. The order's distortion, which is averaged out of the structure, is left out of these runs too. It lowers the calculated order, so the model can understate that order's stability and its ordering temperature.", "The Curie–Weiss temperature is much rougher than an ordering temperature, and can have the wrong sign where couplings compete.", "With the same couplings, quantum spins S would have mean-field and Curie–Weiss temperatures (S + 1)/S times as large as these classical ones.", "The remaining notes are on the crystal's structure and ground state.", "r²SCAN can choose the wrong magnetic order, or give one to a crystal that really has none."], "caution": "Some of these results are doubtful; see the notes after them.", "values": {"neel_temperature_K": null}, "structure": {"cell": {"a": 7.487, "c": 18.202}, "sites": [["Mg", "6c", 0, 0, 0.3749], ["Sc", "9d", 0.5, 0, 0.5], ["V", "3a", 0, 0, 0], ["S", "6c", 0, 0, 0.2422], ["S", "18h", 0.1532, 0.8468, 0.0825]], "relaxed_in": "r²SCAN", "starting_structure": "a calculated one from the Materials Project"}, "ground_state": {"method": "r²SCAN", "program": "dft", "energy_above_hull_meV_per_atom": 25, "magnetic_order": "antiferromagnetic"}, "notes_on_the_results": {"notes": ["The fit is too poor for any of the figures below to be given as a value. Such a misfit comes from couplings of more than two spins, from orbitals that are filled differently in different orders, or from longer couplings than could be fitted.", "They are fitted to E = −Σ J e·e over pairs of unit vectors, so a positive J favours parallel spins. There are 2 couplings, out to 7.5 Å, which take in those of longer bonds. Of the couplings, 1 is too small to tell from none, and taken as none. The fit misses the energies by 13 meV per spin, where those energies span 40 meV per spin. The spins are V 2.0 μB, by the orders' net moments.", "The chief couplings in meV, each with the first atom's number of such neighbours and how their spins lie: V–V +4.18 (6 at 7.45 Å, 67% opposed).", "All of one atom's couplings add up to: V −8.37 meV. In such a sum each counts as positive where it favours this order. In the model, parallel spins lie 17 meV per spin below this order, with the structure held.", "Cooled in UppASD, the model ends in another collinear order, 17 meV per spin below this order. In that state the V–V pairs at 7.45 Å that are opposed in this order have a mean cosine of +1.00. The gain is under twice what the fit misses its own energies by, so it doesn't show which state is really lower.", "In a classical Monte Carlo (UppASD) the cooled state orders at 70 K, against 97 K in mean field. That state isn't the collinear order that was calculated. The Curie–Weiss temperature is +97 K for these classical spins.", "The remaining notes are on the crystal's structure and ground state.", "In its magnetic order, a distortion strains the crystal by up to 0.4% and shifts atoms by up to 0.01 Å, which is averaged out in the structure that is given.", "Without a U, the gap in r²SCAN of a compound with moments on an open d shell can be several times too narrow."]}, "run_times": {"this_property": ["r²SCAN single point, 4 runs (28 atoms, spin-polarised): from 16 s (32 k-points) to 30 s (36 k-points) on 16 vCPUs (AMD EPYC), summing to 91 s.", "r²SCAN single point, 2 runs (28 atoms, 32 k-points, spin-polarised): 19 to 27 s each on 16 vCPUs (AMD EPYC).", "UppASD, classical Heisenberg Monte Carlo temperature scan with the model's ground state (2 spins and 6 couplings per cell, supercells of some thousands of spins): 34 s on 16 vCPUs (AMD EPYC).", "Together these used 46 vCPU-minutes."]}}